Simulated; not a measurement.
{"formula": "IrSi64", "space_group": "R-3m", "property": "orbital make-up of the electronic states", "method": {"name": "r²SCAN, with Löwdin's projections of the states", "program": "our DFT code", "known_error": "In our tests on 61 crystals, our DFT code and VASP agreed within 0.05 eV on a centre and 1 point on a share nine times in ten, but another choice of orbitals often changes a share by 10 to 60% of itself, and typically moves a centre by 0.1 eV, or by 0.3 for an early metal's d and 0.7 for a metal's p."}, "notes": ["Our DFT code projects the states on free atoms' orbitals, made orthogonal by Löwdin's method, and our own script averages over energy, so counts and shares are approximate.", "A shell's centre is the mean energy of the middle 80% of its filled states, over all its element's atoms, and its marks are the means around their 10% and 90% points. Its count includes its share of the bonds, so a formally empty shell has one too.", "Energies are from the Fermi level, and states are counted down to −12 eV, or −17 for Si 3p. A shell may have gaps between its marks, so its centre is a mean and needn't be a level. Weight in a distant band can pull a mark far out, and the centre too.", "Densities of states are of both spins, and are converged to about 5%, except beside narrow peaks and in dips. Those at the Fermi level are averaged over about 0.1 eV, so beside a steep edge they take in its tail.", "The rest of the states lies in shells that aren't named, such as most elements' outer s, or in no orbital, as between the atoms. Most metals' empty p shells aren't projected on, so their neighbours' counts and shares take in part of that weight.", "These states are calculated without spin–orbit coupling, which would split Ir 5d."], "values": {"filled_shells": {"Ir 5d": {"electrons_per_atom": 8.4, "centre_eV": -2.91, "lower_mark_eV": -6.8, "upper_mark_eV": -0.7}, "Si 3p": {"electrons_per_atom": 2.8, "centre_eV": -3.9, "lower_mark_eV": -8.7, "upper_mark_eV": -1.5}}, "states_at_the_fermi_level_per_eV_per_atom": 0.14, "mean_states_per_eV_per_atom_in_ranges_from_the_fermi_level": {"−1.5 to 0 eV": 0.22, "−0.3 to 0 eV": 0.15, "0 to 0.3 eV": 0.053, "0 to 1.5 eV": 0.12}, "shares_at_the_fermi_level_percent": {"Si 3p": 79, "Ir 5d": 14, "the rest": 8}, "states_at_the_fermi_level_per_eV_per_atom_of_its_element": {"Ir 5d": 1.24, "Si 3p": 0.11}}, "structure": {"cell": {"a": 15.427, "c": 18.962}, "sites": [["Ir", "3a", 0, 0, 0], ["Si", "6c", 0, 0, 0.185], ["Si", "6c", 0, 0, 0.3105], ["Si", "18h", 0.083, 0.917, 0.3538], ["Si", "18h", 0.0831, 0.9169, 0.4785], ["Si", "18h", 0.0846, 0.9154, 0.8526], ["Si", "18h", 0.0873, 0.9127, 0.9761], ["Si", "18h", 0.1659, 0.8341, 0.6428], ["Si", "18h", 0.1664, 0.8336, 0.1482], ["Si", "36i", 0.0002, 0.2501, 0.6867], ["Si", "36i", 0.0006, 0.251, 0.8109]], "relaxed_in": "r²SCAN", "starting_structure": "a calculated one from the Open Quantum Materials Database"}, "ground_state": {"method": "r²SCAN", "program": "our DFT code", "energy_above_hull_meV_per_atom": 58, "magnetic_order": "none"}, "notes_on_the_results": {"notes": ["Within 1.5 eV of the Fermi level the density of states, per eV and atom and averaged over about 0.1 eV, is highest (0.48) at the lower end of that range. Unaveraged, it is under 0.002, as in a gap or a very light band, from about +0.14 to +0.54 eV.", "The remaining notes are on the crystal's structure and ground state.", "The ground state's Fermi level lies about 0.1 eV below a gap of about 0.4 eV, with 1 hole between them for every 65 atoms."]}, "run_times": {"this_property": ["Our DFT code, r²SCAN single point with density of states (65 atoms, 4×4×4 k-mesh, 6×6×6 k-mesh for the density of states): 2.4 min on 16 vCPUs (AMD EPYC)."]}}